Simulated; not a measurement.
{"series": "A film of polar (Pca2₁) Hf₀.₅Zr₀.₅O₂ (111), 6 cation planes thick, at the polar bulk's lattice, between two like electrodes, with Y in place of all the outermost cations and 1/2 O removed for each outermost cation at the top face", "what_changes": "both electrodes", "about": "These values are gathered from the members' own records, and the series may have further members that aren't given here. A pair of members is compared in the methods that have both. The methods disagree on it if two put it in opposite orders, each by more than any stated margin, and it's otherwise too close to tell if one is within that margin. Signs are counted likewise. A percentage is null where the mean size is within the margin. Agreement between methods doesn't show that they're right.", "quantities": [{"quantity": "the electron barrier at the top electrode, with the polarisation pointing towards it, with HSE06's band edges, in eV", "methods_and_checks": ["Each is a shorted, periodic stack at 0 K, relaxed in r²SCAN+rVV10 in VASP from one domain, with interfaces that the learned potential PET-MAD proposed. The other methods are single points on that structure. The electrodes are strained onto the film, by amounts and in cells that can differ between members. An alloy is one ordered arrangement. A stack with an electrode of pure Fe, Co or Ni has collinear spin, and any other has no spin, even if it's magnetic. A barrier is the distance from the Fermi level to the film's band edge, extrapolated to its outermost cations along the straight line of the electrostatic potential at its middle's atoms, whose slope is the field. In a polar (001) fluorite that line is fitted with a tail from each face, which falls to 31% a plane, so its field is the one that the middle would have without the faces' distortions. The values with HSE06's edges are r²SCAN+rVV10's, moved by HSE06's shift of the edge in the film's bulk, so for one bulk their changes are r²SCAN+rVV10's own. These ideal interfaces miss our marks against measured ones, which are rough, oxidised and full of defects. Our 52 barriers with HSE06's edges are a mean of 0.6 eV (28%) off, counting three that we couldn't calculate as wholly wrong, and their changes between electrodes 0.47 eV (94%), with 71% of signs right. In GaN the Fermi level always came out too near the valence band, by up to 1.2 eV. In our own tests, HSE06 in the whole stack differed from its edges alone by a mean of 0.15 eV, and by up to 0.7 (25%). An electrode twice as thick moved two stacks' barriers by up to 0.07 eV (3%), and Quantum ESPRESSO matched VASP's PBEsol barriers to a mean of 0.01 eV (under 1%). Faces of nearly the same energy can have very different barriers, and the search can miss a lower one. Between HfO₂, Hf₀.₅Zr₀.₅O₂ and ZrO₂ on one electrode, beyond the usual shift between those films, 30% of the barriers differed by over 0.25 eV (14% of their mean), and the worst by 2.5 eV, which can reverse the change on switching. So such a difference may come from the face that was found, and not from the film or electrode."], "members": [{"member": "Pt(111)", "note": "Its cell has 45 Å², with an electrode strained by up to 3%. The film is reconstructed at both faces, which can move a barrier by several tenths of an eV. It has doubts on a distorted electrode and the k-mesh.", "HSE06's edges on r²SCAN+rVV10's line-up": 3.13}, {"member": "Ru(0001)", "note": "Its cell has 45 Å², with an electrode strained by up to 3%. The film is reconstructed at both faces, which can move a barrier by several tenths of an eV.", "HSE06's edges on r²SCAN+rVV10's line-up": 2.48}]}, {"quantity": "the electron barrier at the top electrode, with the polarisation pointing towards it, in eV", "methods_and_checks": ["Each is a shorted, periodic stack at 0 K, relaxed in r²SCAN+rVV10 in VASP from one domain, with interfaces that the learned potential PET-MAD proposed. The other methods are single points on that structure. The electrodes are strained onto the film, by amounts and in cells that can differ between members. An alloy is one ordered arrangement. A stack with an electrode of pure Fe, Co or Ni has collinear spin, and any other has no spin, even if it's magnetic. A barrier is the distance from the Fermi level to the film's band edge, extrapolated to its outermost cations along the straight line of the electrostatic potential at its middle's atoms, whose slope is the field. In a polar (001) fluorite that line is fitted with a tail from each face, which falls to 31% a plane, so its field is the one that the middle would have without the faces' distortions. These ideal interfaces miss our marks against measured ones, which are rough, oxidised and full of defects. Our 52 barriers with HSE06's edges are a mean of 0.6 eV (28%) off, counting three that we couldn't calculate as wholly wrong, and their changes between electrodes 0.47 eV (94%), with 71% of signs right. In GaN the Fermi level always came out too near the valence band, by up to 1.2 eV. In our own tests, HSE06 in the whole stack differed from its edges alone by a mean of 0.15 eV, and by up to 0.7 (25%). An electrode twice as thick moved two stacks' barriers by up to 0.07 eV (3%), and Quantum ESPRESSO matched VASP's PBEsol barriers to a mean of 0.01 eV (under 1%). Faces of nearly the same energy can have very different barriers, and the search can miss a lower one. Between HfO₂, Hf₀.₅Zr₀.₅O₂ and ZrO₂ on one electrode, beyond the usual shift between those films, 30% of the barriers differed by over 0.25 eV (14% of their mean), and the worst by 2.5 eV, which can reverse the change on switching. So such a difference may come from the face that was found, and not from the film or electrode."], "members": [{"member": "Pt(111)", "note": "Its cell has 45 Å², with an electrode strained by up to 3%. The film is reconstructed at both faces, which can move a barrier by several tenths of an eV. It has doubts on a distorted electrode and the k-mesh.", "r²SCAN+rVV10": 2.71, "PBEsol": 2.4, "LDA": 2.33, "RPBE": 2.47}, {"member": "Ru(0001)", "note": "Its cell has 45 Å², with an electrode strained by up to 3%. The film is reconstructed at both faces, which can move a barrier by several tenths of an eV.", "r²SCAN+rVV10": 2.05, "PBEsol": 1.78, "LDA": 1.7, "RPBE": 1.86}], "agreement": {"margin": 0.05, "all methods": {"on_each_member's_sign": {"agree": 2, "disagree": 0}, "on_each_pair's_order": {"agree": 1, "disagree": 0}}, "PBEsol against r²SCAN+rVV10": {"on_each_member's_sign": {"agree": 2, "disagree": 0}, "on_each_pair's_order": {"agree": 1, "disagree": 0}, "mean_difference": -0.29, "mean_absolute_difference_as_percent_of_the_mean_size": 12.2, "mean_absolute_difference_in_changes_between_members_as_percent_of_their_mean_size": 6.1}, "LDA against r²SCAN+rVV10": {"on_each_member's_sign": {"agree": 2, "disagree": 0}, "on_each_pair's_order": {"agree": 1, "disagree": 0}, "mean_difference": -0.365, "mean_absolute_difference_as_percent_of_the_mean_size": 15.3, "mean_absolute_difference_in_changes_between_members_as_percent_of_their_mean_size": 4.5}, "RPBE against r²SCAN+rVV10": {"on_each_member's_sign": {"agree": 2, "disagree": 0}, "on_each_pair's_order": {"agree": 1, "disagree": 0}, "mean_difference": -0.215, "mean_absolute_difference_as_percent_of_the_mean_size": 9.0, "mean_absolute_difference_in_changes_between_members_as_percent_of_their_mean_size": 7.6}}}, {"quantity": "the electron barrier at the top electrode, with the polarisation pointing away from it, with HSE06's band edges, in eV", "methods_and_checks": ["Each is a shorted, periodic stack at 0 K, relaxed in r²SCAN+rVV10 in VASP from one domain, with interfaces that the learned potential PET-MAD proposed. The other methods are single points on that structure. The electrodes are strained onto the film, by amounts and in cells that can differ between members. An alloy is one ordered arrangement. A stack with an electrode of pure Fe, Co or Ni has collinear spin, and any other has no spin, even if it's magnetic. A barrier is the distance from the Fermi level to the film's band edge, extrapolated to its outermost cations along the straight line of the electrostatic potential at its middle's atoms, whose slope is the field. In a polar (001) fluorite that line is fitted with a tail from each face, which falls to 31% a plane, so its field is the one that the middle would have without the faces' distortions. The values with HSE06's edges are r²SCAN+rVV10's, moved by HSE06's shift of the edge in the film's bulk, so for one bulk their changes are r²SCAN+rVV10's own. These ideal interfaces miss our marks against measured ones, which are rough, oxidised and full of defects. Our 52 barriers with HSE06's edges are a mean of 0.6 eV (28%) off, counting three that we couldn't calculate as wholly wrong, and their changes between electrodes 0.47 eV (94%), with 71% of signs right. In GaN the Fermi level always came out too near the valence band, by up to 1.2 eV. In our own tests, HSE06 in the whole stack differed from its edges alone by a mean of 0.15 eV, and by up to 0.7 (25%). An electrode twice as thick moved two stacks' barriers by up to 0.07 eV (3%), and Quantum ESPRESSO matched VASP's PBEsol barriers to a mean of 0.01 eV (under 1%). Faces of nearly the same energy can have very different barriers, and the search can miss a lower one. Between HfO₂, Hf₀.₅Zr₀.₅O₂ and ZrO₂ on one electrode, beyond the usual shift between those films, 30% of the barriers differed by over 0.25 eV (14% of their mean), and the worst by 2.5 eV, which can reverse the change on switching. So such a difference may come from the face that was found, and not from the film or electrode."], "members": [{"member": "Pt(111)", "note": "Its cell has 45 Å², with an electrode strained by up to 3%. The film is reconstructed at both faces, which can move a barrier by several tenths of an eV. It has doubts on a distorted electrode and the k-mesh.", "HSE06's edges on r²SCAN+rVV10's line-up": 3.8}, {"member": "Ru(0001)", "note": "Its cell has 45 Å², with an electrode strained by up to 3%. The film is reconstructed at both faces, which can move a barrier by several tenths of an eV.", "HSE06's edges on r²SCAN+rVV10's line-up": 2.96}]}, {"quantity": "the electron barrier at the top electrode, with the polarisation pointing away from it, in eV", "methods_and_checks": ["Each is a shorted, periodic stack at 0 K, relaxed in r²SCAN+rVV10 in VASP from one domain, with interfaces that the learned potential PET-MAD proposed. The other methods are single points on that structure. The electrodes are strained onto the film, by amounts and in cells that can differ between members. An alloy is one ordered arrangement. A stack with an electrode of pure Fe, Co or Ni has collinear spin, and any other has no spin, even if it's magnetic. A barrier is the distance from the Fermi level to the film's band edge, extrapolated to its outermost cations along the straight line of the electrostatic potential at its middle's atoms, whose slope is the field. In a polar (001) fluorite that line is fitted with a tail from each face, which falls to 31% a plane, so its field is the one that the middle would have without the faces' distortions. These ideal interfaces miss our marks against measured ones, which are rough, oxidised and full of defects. Our 52 barriers with HSE06's edges are a mean of 0.6 eV (28%) off, counting three that we couldn't calculate as wholly wrong, and their changes between electrodes 0.47 eV (94%), with 71% of signs right. In GaN the Fermi level always came out too near the valence band, by up to 1.2 eV. In our own tests, HSE06 in the whole stack differed from its edges alone by a mean of 0.15 eV, and by up to 0.7 (25%). An electrode twice as thick moved two stacks' barriers by up to 0.07 eV (3%), and Quantum ESPRESSO matched VASP's PBEsol barriers to a mean of 0.01 eV (under 1%). Faces of nearly the same energy can have very different barriers, and the search can miss a lower one. Between HfO₂, Hf₀.₅Zr₀.₅O₂ and ZrO₂ on one electrode, beyond the usual shift between those films, 30% of the barriers differed by over 0.25 eV (14% of their mean), and the worst by 2.5 eV, which can reverse the change on switching. So such a difference may come from the face that was found, and not from the film or electrode."], "members": [{"member": "Pt(111)", "note": "Its cell has 45 Å², with an electrode strained by up to 3%. The film is reconstructed at both faces, which can move a barrier by several tenths of an eV. It has doubts on a distorted electrode and the k-mesh.", "r²SCAN+rVV10": 3.38, "PBEsol": 3.02, "LDA": 2.96, "RPBE": 3.09}, {"member": "Ru(0001)", "note": "Its cell has 45 Å², with an electrode strained by up to 3%. The film is reconstructed at both faces, which can move a barrier by several tenths of an eV.", "r²SCAN+rVV10": 2.54, "PBEsol": 2.23, "LDA": 2.16, "RPBE": 2.3}], "agreement": {"margin": 0.05, "all methods": {"on_each_member's_sign": {"agree": 2, "disagree": 0}, "on_each_pair's_order": {"agree": 1, "disagree": 0}}, "PBEsol against r²SCAN+rVV10": {"on_each_member's_sign": {"agree": 2, "disagree": 0}, "on_each_pair's_order": {"agree": 1, "disagree": 0}, "mean_difference": -0.335, "mean_absolute_difference_as_percent_of_the_mean_size": 11.3, "mean_absolute_difference_in_changes_between_members_as_percent_of_their_mean_size": 6.0}, "LDA against r²SCAN+rVV10": {"on_each_member's_sign": {"agree": 2, "disagree": 0}, "on_each_pair's_order": {"agree": 1, "disagree": 0}, "mean_difference": -0.4, "mean_absolute_difference_as_percent_of_the_mean_size": 13.5, "mean_absolute_difference_in_changes_between_members_as_percent_of_their_mean_size": 4.8}, "RPBE against r²SCAN+rVV10": {"on_each_member's_sign": {"agree": 2, "disagree": 0}, "on_each_pair's_order": {"agree": 1, "disagree": 0}, "mean_difference": -0.265, "mean_absolute_difference_as_percent_of_the_mean_size": 9.0, "mean_absolute_difference_in_changes_between_members_as_percent_of_their_mean_size": 6.0}}}, {"quantity": "the upward polarisation in the film's middle, as a share of the bulk's at the same strain, after relaxing from the upward state", "methods_and_checks": ["Each is a shorted, periodic stack at 0 K, relaxed in r²SCAN+rVV10 in VASP from one domain, with interfaces that the learned potential PET-MAD proposed. The other methods are single points on that structure. The electrodes are strained onto the film, by amounts and in cells that can differ between members. An alloy is one ordered arrangement. A stack with an electrode of pure Fe, Co or Ni has collinear spin, and any other has no spin, even if it's magnetic. The barriers' changes on switching also miss our mark. Eight are a mean of 0.7 eV (130%) from measured ones, which is worse than guessing no change. SrRuO₃'s screening length on BaTiO₃ is 2.1 and 3.4 times two measured ones. An electrode twice as thick moved two stacks' changes by 0.05 eV (14 and 10%). Faces of nearly the same energy can have very different barriers, and the search can miss a lower one. Between HfO₂, Hf₀.₅Zr₀.₅O₂ and ZrO₂ on one electrode, beyond the usual shift between those films, 30% of the barriers differed by over 0.25 eV (14% of their mean), and the worst by 2.5 eV, which can reverse the change on switching. So such a difference may come from the face that was found, and not from the film or electrode."], "members": [{"member": "Pt(111)", "note": "Its cell has 45 Å², with an electrode strained by up to 3%. The film is reconstructed at both faces, which can move a barrier by several tenths of an eV. It has doubts on a distorted electrode and the k-mesh.", "r²SCAN+rVV10": 1.12}, {"member": "Ru(0001)", "note": "Its cell has 45 Å², with an electrode strained by up to 3%. The film is reconstructed at both faces, which can move a barrier by several tenths of an eV.", "r²SCAN+rVV10": 1.12}]}, {"quantity": "the downward polarisation in the film's middle, as a share of the bulk's at the same strain, after relaxing from the downward state", "methods_and_checks": ["Each is a shorted, periodic stack at 0 K, relaxed in r²SCAN+rVV10 in VASP from one domain, with interfaces that the learned potential PET-MAD proposed. The other methods are single points on that structure. The electrodes are strained onto the film, by amounts and in cells that can differ between members. An alloy is one ordered arrangement. A stack with an electrode of pure Fe, Co or Ni has collinear spin, and any other has no spin, even if it's magnetic. The barriers' changes on switching also miss our mark. Eight are a mean of 0.7 eV (130%) from measured ones, which is worse than guessing no change. SrRuO₃'s screening length on BaTiO₃ is 2.1 and 3.4 times two measured ones. An electrode twice as thick moved two stacks' changes by 0.05 eV (14 and 10%). Faces of nearly the same energy can have very different barriers, and the search can miss a lower one. Between HfO₂, Hf₀.₅Zr₀.₅O₂ and ZrO₂ on one electrode, beyond the usual shift between those films, 30% of the barriers differed by over 0.25 eV (14% of their mean), and the worst by 2.5 eV, which can reverse the change on switching. So such a difference may come from the face that was found, and not from the film or electrode."], "members": [{"member": "Pt(111)", "note": "Its cell has 45 Å², with an electrode strained by up to 3%. The film is reconstructed at both faces, which can move a barrier by several tenths of an eV. It has doubts on a distorted electrode and the k-mesh.", "r²SCAN+rVV10": 0.68}, {"member": "Ru(0001)", "note": "Its cell has 45 Å², with an electrode strained by up to 3%. The film is reconstructed at both faces, which can move a barrier by several tenths of an eV.", "r²SCAN+rVV10": 0.84}]}, {"quantity": "the top electrode's electron barrier with the polarisation pointing away from it, less that with it pointing towards it, in eV", "methods_and_checks": ["Each is a shorted, periodic stack at 0 K, relaxed in r²SCAN+rVV10 in VASP from one domain, with interfaces that the learned potential PET-MAD proposed. The other methods are single points on that structure. The electrodes are strained onto the film, by amounts and in cells that can differ between members. An alloy is one ordered arrangement. A stack with an electrode of pure Fe, Co or Ni has collinear spin, and any other has no spin, even if it's magnetic. A barrier is the distance from the Fermi level to the film's band edge, extrapolated to its outermost cations along the straight line of the electrostatic potential at its middle's atoms, whose slope is the field. In a polar (001) fluorite that line is fitted with a tail from each face, which falls to 31% a plane, so its field is the one that the middle would have without the faces' distortions. A cubic electrode on a perovskite starts from one registry in both polarities, and otherwise each polarity has its own lowest interfaces. A change in their bonding can outweigh the imperfect screening, and reverse the sign. The barriers' changes on switching also miss our mark. Eight are a mean of 0.7 eV (130%) from measured ones, which is worse than guessing no change. SrRuO₃'s screening length on BaTiO₃ is 2.1 and 3.4 times two measured ones. An electrode twice as thick moved two stacks' changes by 0.05 eV (14 and 10%). Faces of nearly the same energy can have very different barriers, and the search can miss a lower one. Between HfO₂, Hf₀.₅Zr₀.₅O₂ and ZrO₂ on one electrode, beyond the usual shift between those films, 30% of the barriers differed by over 0.25 eV (14% of their mean), and the worst by 2.5 eV, which can reverse the change on switching. So such a difference may come from the face that was found, and not from the film or electrode."], "members": [{"member": "Pt(111)", "note": "Its cell has 45 Å², with an electrode strained by up to 3%. The film is reconstructed at both faces, which can move a barrier by several tenths of an eV. It has doubts on a distorted electrode and the k-mesh.", "r²SCAN+rVV10": 0.67, "PBEsol": 0.62, "LDA": 0.63, "RPBE": 0.61}, {"member": "Ru(0001)", "note": "Its cell has 45 Å², with an electrode strained by up to 3%. The film is reconstructed at both faces, which can move a barrier by several tenths of an eV.", "r²SCAN+rVV10": 0.48, "PBEsol": 0.45, "LDA": 0.46, "RPBE": 0.44}], "agreement": {"margin": 0.05, "all methods": {"on_each_member's_sign": {"agree": 2, "disagree": 0}, "on_each_pair's_order": {"agree": 1, "disagree": 0}}, "PBEsol against r²SCAN+rVV10": {"on_each_member's_sign": {"agree": 2, "disagree": 0}, "on_each_pair's_order": {"agree": 1, "disagree": 0}, "mean_difference": -0.04, "mean_absolute_difference_as_percent_of_the_mean_size": 7.0, "mean_absolute_difference_in_changes_between_members_as_percent_of_their_mean_size": 10.5}, "LDA against r²SCAN+rVV10": {"on_each_member's_sign": {"agree": 2, "disagree": 0}, "on_each_pair's_order": {"agree": 1, "disagree": 0}, "mean_difference": -0.03, "mean_absolute_difference_as_percent_of_the_mean_size": 5.2, "mean_absolute_difference_in_changes_between_members_as_percent_of_their_mean_size": 10.5}, "RPBE against r²SCAN+rVV10": {"on_each_member's_sign": {"agree": 2, "disagree": 0}, "on_each_pair's_order": {"agree": 1, "disagree": 0}, "mean_difference": -0.05, "mean_absolute_difference_as_percent_of_the_mean_size": 8.7, "mean_absolute_difference_in_changes_between_members_as_percent_of_their_mean_size": 10.5}}}, {"quantity": "the top electrode's effective screening length, in Å", "methods_and_checks": ["Each is a shorted, periodic stack at 0 K, relaxed in r²SCAN+rVV10 in VASP from one domain, with interfaces that the learned potential PET-MAD proposed. The other methods are single points on that structure. The electrodes are strained onto the film, by amounts and in cells that can differ between members. An alloy is one ordered arrangement. A stack with an electrode of pure Fe, Co or Ni has collinear spin, and any other has no spin, even if it's magnetic. A barrier is the distance from the Fermi level to the film's band edge, extrapolated to its outermost cations along the straight line of the electrostatic potential at its middle's atoms, whose slope is the field. In a polar (001) fluorite that line is fitted with a tail from each face, which falls to 31% a plane, so its field is the one that the middle would have without the faces' distortions. The effective screening length is ε₀ times the barrier's change on switching, over the displacement field's. A cubic electrode on a perovskite starts from one registry in both polarities, and otherwise each polarity has its own lowest interfaces. A change in their bonding can outweigh the imperfect screening, and reverse the sign. The barriers' changes on switching also miss our mark. Eight are a mean of 0.7 eV (130%) from measured ones, which is worse than guessing no change. SrRuO₃'s screening length on BaTiO₃ is 2.1 and 3.4 times two measured ones. An electrode twice as thick moved two stacks' changes by 0.05 eV (14 and 10%). Faces of nearly the same energy can have very different barriers, and the search can miss a lower one. Between HfO₂, Hf₀.₅Zr₀.₅O₂ and ZrO₂ on one electrode, beyond the usual shift between those films, 30% of the barriers differed by over 0.25 eV (14% of their mean), and the worst by 2.5 eV, which can reverse the change on switching. So such a difference may come from the face that was found, and not from the film or electrode."], "members": [{"member": "Pt(111)", "note": "Its cell has 45 Å², with an electrode strained by up to 3%. The film is reconstructed at both faces, which can move a barrier by several tenths of an eV. It has doubts on a distorted electrode and the k-mesh.", "r²SCAN+rVV10": 0.107}, {"member": "Ru(0001)", "note": "Its cell has 45 Å², with an electrode strained by up to 3%. The film is reconstructed at both faces, which can move a barrier by several tenths of an eV.", "r²SCAN+rVV10": 0.069}]}, {"quantity": "the built-in voltage, as the top's electron barrier less the bottom's at no displacement field, in V", "methods_and_checks": ["Each is a shorted, periodic stack at 0 K, relaxed in r²SCAN+rVV10 in VASP from one domain, with interfaces that the learned potential PET-MAD proposed. The other methods are single points on that structure. The electrodes are strained onto the film, by amounts and in cells that can differ between members. An alloy is one ordered arrangement. A stack with an electrode of pure Fe, Co or Ni has collinear spin, and any other has no spin, even if it's magnetic. A barrier is the distance from the Fermi level to the film's band edge, extrapolated to its outermost cations along the straight line of the electrostatic potential at its middle's atoms, whose slope is the field. In a polar (001) fluorite that line is fitted with a tail from each face, which falls to 31% a plane, so its field is the one that the middle would have without the faces' distortions. The four built-in voltages that we checked against measurements were a mean of 1.3 V (about 190%) off, and two had the wrong sign. Faces of nearly the same energy can have very different barriers, and the search can miss a lower one. Between HfO₂, Hf₀.₅Zr₀.₅O₂ and ZrO₂ on one electrode, beyond the usual shift between those films, 30% of the barriers differed by over 0.25 eV (14% of their mean), and the worst by 2.5 eV, which can reverse the change on switching. So such a difference may come from the face that was found, and not from the film or electrode."], "members": [{"member": "Pt(111)", "note": "Its cell has 45 Å², with an electrode strained by up to 3%. The film is reconstructed at both faces, which can move a barrier by several tenths of an eV. It has doubts on a distorted electrode and the k-mesh.", "r²SCAN+rVV10": 0.75, "PBEsol": 0.7, "LDA": 0.69, "RPBE": 0.71}, {"member": "Ru(0001)", "note": "Its cell has 45 Å², with an electrode strained by up to 3%. The film is reconstructed at both faces, which can move a barrier by several tenths of an eV.", "r²SCAN+rVV10": 0.44, "PBEsol": 0.42, "LDA": 0.4, "RPBE": 0.43}], "agreement": {"margin": 0.05, "all methods": {"on_each_member's_sign": {"agree": 2, "disagree": 0}, "on_each_pair's_order": {"agree": 1, "disagree": 0}}, "PBEsol against r²SCAN+rVV10": {"on_each_member's_sign": {"agree": 2, "disagree": 0}, "on_each_pair's_order": {"agree": 1, "disagree": 0}, "mean_difference": -0.035, "mean_absolute_difference_as_percent_of_the_mean_size": 5.9, "mean_absolute_difference_in_changes_between_members_as_percent_of_their_mean_size": 9.7}, "LDA against r²SCAN+rVV10": {"on_each_member's_sign": {"agree": 2, "disagree": 0}, "on_each_pair's_order": {"agree": 1, "disagree": 0}, "mean_difference": -0.05, "mean_absolute_difference_as_percent_of_the_mean_size": 8.4, "mean_absolute_difference_in_changes_between_members_as_percent_of_their_mean_size": 6.5}, "RPBE against r²SCAN+rVV10": {"on_each_member's_sign": {"agree": 2, "disagree": 0}, "on_each_pair's_order": {"agree": 1, "disagree": 0}, "mean_difference": -0.025, "mean_absolute_difference_as_percent_of_the_mean_size": 4.2, "mean_absolute_difference_in_changes_between_members_as_percent_of_their_mean_size": 9.7}}}, {"quantity": "the energy polarised upwards less downwards, in J/m²", "methods_and_checks": ["Each is a shorted, periodic stack at 0 K, relaxed in r²SCAN+rVV10 in VASP from one domain, with interfaces that the learned potential PET-MAD proposed. The other methods are single points on that structure. The electrodes are strained onto the film, by amounts and in cells that can differ between members. An alloy is one ordered arrangement. A stack with an electrode of pure Fe, Co or Ni has collinear spin, and any other has no spin, even if it's magnetic. These energies have no measured values to be checked against. Faces of nearly the same energy can have very different barriers, and the search can miss a lower one. Between HfO₂, Hf₀.₅Zr₀.₅O₂ and ZrO₂ on one electrode, beyond the usual shift between those films, 30% of the barriers differed by over 0.25 eV (14% of their mean), and the worst by 2.5 eV, which can reverse the change on switching. So such a difference may come from the face that was found, and not from the film or electrode."], "members": [{"member": "Pt(111)", "note": "Its cell has 45 Å², with an electrode strained by up to 3%. The film is reconstructed at both faces, which can move a barrier by several tenths of an eV. It has doubts on a distorted electrode and the k-mesh.", "r²SCAN+rVV10": -0.05, "PBEsol": 0.02, "LDA": 0.05, "RPBE": -0.15}, {"member": "Ru(0001)", "note": "Its cell has 45 Å², with an electrode strained by up to 3%. The film is reconstructed at both faces, which can move a barrier by several tenths of an eV.", "r²SCAN+rVV10": -0.18, "PBEsol": -0.14, "LDA": -0.16, "RPBE": -0.14}], "agreement": {"margin": 0.03, "all methods": {"on_each_member's_sign": {"agree": 1, "disagree": 1}, "on_each_pair's_order": {"agree": 0, "disagree": 0, "too_close_to_tell": 1}}, "PBEsol against r²SCAN+rVV10": {"on_each_member's_sign": {"agree": 1, "disagree": 0, "too_close_to_tell": 1}, "on_each_pair's_order": {"agree": 1, "disagree": 0}, "mean_difference": 0.055, "mean_absolute_difference_as_percent_of_the_mean_size": 47.8, "mean_absolute_difference_in_changes_between_members_as_percent_of_their_mean_size": 23.1}, "LDA against r²SCAN+rVV10": {"on_each_member's_sign": {"agree": 1, "disagree": 1}, "on_each_pair's_order": {"agree": 1, "disagree": 0}, "mean_difference": 0.06, "mean_absolute_difference_as_percent_of_the_mean_size": 52.2, "mean_absolute_difference_in_changes_between_members_as_percent_of_their_mean_size": 61.5}, "RPBE against r²SCAN+rVV10": {"on_each_member's_sign": {"agree": 2, "disagree": 0}, "on_each_pair's_order": {"agree": 0, "disagree": 0, "too_close_to_tell": 1}, "mean_difference": -0.03, "mean_absolute_difference_as_percent_of_the_mean_size": 60.9, "mean_absolute_difference_in_changes_between_members_as_percent_of_their_mean_size": 107.7}}}]}